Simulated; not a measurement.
{"formula": "ZnSe2O5", "space_group": "Pbcn", "property": "Seebeck coefficient against doping and temperature", "of": {"carriers": "electrons"}, "method": {"name": "Boltzmann equation at a constant relaxation time, on r²SCAN's bands with spin–orbit coupling", "program": "The DFT code and BoltzTraP2 26.3.1", "known_error": "In our only tests with gaps over 1 eV in r²SCAN, on three oxides and TiCoSb, whose gaps reach 2.2 eV, it fell short of all 14 measured coefficients, typically by a third. Our checks add no k-points between the lines that a note describes, so a value can occasionally be off by several times what they show, above all where many bands cross near an edge, as in a supercell."}, "notes": ["Each mass is that of one parabolic band with as many electrons and the same conductivity or Seebeck coefficient.", "The values without an axis are for grains of all orientations side by side.", "While one sign of carrier conducts, the coefficient depends on how the relaxation time changes with energy, and not on its length. The second set of values has scattering in proportion to the density of states, which in doped crystals missed measurements by more, nearly always falling short, and sometimes had the wrong sign.", "The highest power factor is sought among the dopings of 10¹⁷ to 10²¹ per cm³ that give the coefficient the carriers' own sign, and leave the Fermi level within 0.5 eV of the gap.", "Doping only moves the Fermi level in the static crystal's bands, which is crude at 10²¹ per cm³. Phonon drag and polarons are left out, and whether the crystal can be so doped or so heated isn't calculated.", "The remaining notes are on the crystal's structure and ground state.", "The gap in r²SCAN is typically 20 to 30% too narrow, by our tests."], "values": {"net_doping_per_cm3": [1e+18, 1e+19, 1e+20, 1e+21], "seebeck_coefficient_microvolt_per_K": {"300 K": [-562, -364, -177, -41], "600 K": [-649, -451, -257, -95], "900 K": [-706, -508, -312, -138]}, "seebeck_coefficient_with_scattering_by_density_of_states_microvolt_per_K": {"300 K": [-517, -320, -135, 8], "600 K": [-595, -397, -202, -29], "900 K": [-644, -446, -249, -71]}, "seebeck_coefficient_by_axis_microvolt_per_K": {"a": {"300 K": [-584, -387, -199, -63], "600 K": [-686, -488, -294, -128], "900 K": [-743, -545, -348, -165]}, "b": {"300 K": [-558, -360, -172, -24], "600 K": [-636, -438, -242, -71], "900 K": [-686, -488, -292, -116]}, "c": {"300 K": [-560, -362, -175, -45], "600 K": [-649, -451, -257, -97], "900 K": [-707, -509, -314, -140]}}, "conductivity_over_relaxation_time_1e18_per_ohm_m_s": {"300 K": [0.019, 0.19, 1.8, 13], "600 K": [0.016, 0.16, 1.5, 11], "900 K": [0.013, 0.13, 1.2, 10]}, "conductivity_over_relaxation_time_by_axis_1e18_per_ohm_m_s": {"a": {"300 K": [0.0063, 0.063, 0.66, 7.5], "600 K": [0.0068, 0.068, 0.69, 6.8], "900 K": [0.0066, 0.066, 0.65, 6.2]}, "b": {"300 K": [0.023, 0.23, 2.2, 14], "600 K": [0.019, 0.18, 1.8, 11], "900 K": [0.014, 0.14, 1.3, 9.5]}, "c": {"300 K": [0.027, 0.27, 2.6, 19], "600 K": [0.022, 0.22, 2.2, 16], "900 K": [0.018, 0.18, 1.8, 14]}}, "fermi_level_above_the_conduction_band_bottom_eV": {"300 K": [-0.11, -0.04, 0.03, 0.18], "600 K": [-0.27, -0.15, -0.02, 0.16], "900 K": [-0.46, -0.28, -0.1, 0.12]}, "conductivity_mass_in_electron_masses": {"300 K": [1.5, 1.5, 1.5, 2.1], "600 K": [1.8, 1.8, 1.8, 2.5], "900 K": [2.2, 2.2, 2.3, 2.8]}, "seebeck_mass_in_electron_masses": {"300 K": [1.7, 1.7, 1.7, 1.4], "600 K": [1.7, 1.7, 1.7, 1.7], "900 K": [1.7, 1.7, 1.7, 1.8]}, "highest_power_factor_over_relaxation_time_1e10_W_per_m_K2_s": {"300 K": 5.8, "600 K": 13, "900 K": 19}, "doping_at_that_power_factor_per_cm3": {"300 K": 2e+20, "600 K": 3e+20, "900 K": 7e+20}, "seebeck_coefficient_at_that_power_factor_microvolt_per_K": {"300 K": -143, "600 K": -161, "900 K": -163}, "gap_of_these_bands_eV": 3.51}, "structure": {"cell": {"a": 6.801, "b": 10.436, "c": 6.055}, "sites": [["Zn", "4c", 0, 0.0597, 0.25], ["Se", "8d", 0.1319, 0.3453, 0.0296], ["O", "4c", 0, 0.4309, 0.25], ["O", "8d", 0.1579, 0.0668, 0.5448], ["O", "8d", 0.1951, 0.2097, 0.1569]], "relaxed_in": "r²SCAN", "starting_structure": "a calculated one from the Materials Project"}, "ground_state": {"method": "r²SCAN", "program": "dft", "energy_above_hull_meV_per_atom": 0, "magnetic_order": "none"}, "notes_on_the_results": {"notes": ["The bands have a gap of 3.51 eV, against a gap of 3.51 eV without spin–orbit coupling.", "Within 0.3 eV of their bottom, the conduction bands have minima at Γ (one valley), at the zone-boundary point k = (0, 0, 0.5) (one valley, 0.25 eV higher) and at a point near k = (0.13, 0, 0.5) (2 valleys, 0.28 eV higher). Here k is in the reciprocal axes of the conventional cell. Valleys with a barrier of under 15 meV between them count as one. Where two bands cross, the interpolation can make the crossing look like a valley.", "The sums count the calculated bands' states within 1.2 eV of the band edges, with BoltzTraP2's limit on the Fermi function's argument (fd._FD_XMAX) set to 60. For the second set, our script finds the mean squared velocity at each energy in bins of 0.005 meV, on up to eight randomly shifted k-meshes.", "BoltzTraP2 interpolated the bands from 261 k-points that symmetry leaves distinct, and misses further points near the edges by about 1 meV. The crystal's lattice planes lie up to 10.4 Å apart, so each k-point near a band edge was put on a line of 12 across the zone, at right angles to those planes. As a check, the sums were repeated with lines of half as many, and with a Fourier series that is smoother from one line to the next, each time with other random shifts. That changes the given tables of Seebeck coefficients and conductivities by 4% or less, with a coefficient's size taken as at least 86 μV/K and at most 500."]}, "run_times": {"this_property": ["r²SCAN+SOC single point with band energies, 3 runs (32 atoms, 24 k-points): from 48 s (bands at 37 k-points) to 2.1 min (bands at 78 k-points) on 16 vCPUs (Intel Xeon), summing to 4.3 min.", "r²SCAN+SOC single point with band energies, 2 runs (32 atoms, 24 k-points, bands at 76 k-points): 1.8 min each on 16 vCPUs (Intel Xeon).", "BoltzTraP2, band interpolation and Boltzmann transport, 3 runs (32 atoms, 20 bands): from 20 s (261 irreducible k-points) to 22 s (174 irreducible k-points) on 4 vCPUs (AMD EPYC), summing to 62 s.", "BoltzTraP2, band interpolation and search for valleys (32 atoms, 20 bands, 115 irreducible k-points): 2 s on 4 vCPUs (AMD EPYC).", "Together these used 2.2 vCPU-hours."]}}